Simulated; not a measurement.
{"formula": "Ba2RhSbO6", "space_group": "Fm-3m", "property": "Bader charges", "method": {"name": "r²SCAN, with Bader's analysis of the density", "program": "our DFT code", "known_error": "In our tests on over 100 crystals, our DFT code's and VASP's mean charges of an element differed by 0.01 e in the median, and by about 0.3 e at most, in perchlorates, where our DFT code's match a calculation with all the electrons."}, "notes": ["A Bader charge is not an oxidation state: in a salt it's usually smaller, and in an alloy it also counts how the atoms share the space.", "Our own script averages the atoms' charges, and gives any maximum of the density on a bond between two like atoms of a non-metal or metalloid to those atoms.", "Electrons between the atoms, as in an electride, count as an atom's unless the density has a maximum there.", "The values leave out spin–orbit coupling."], "caution": "The crystal's structure or ground state is in some doubt; see the notes after the results.", "values": {"mean_charges_e": {"Ba": 1.59, "Rh": 1.43, "Sb": 3.07, "O": -1.28}, "mean_basin_volumes_Å3": {"Ba": 20.9, "Rh": 11.8, "Sb": 8.6, "O": 12.0}}, "structure": {"cell": {"a": 8.129}, "sites": [["Ba", "8c", 0.25, 0.25, 0.25], ["Rh", "4a", 0, 0, 0], ["Sb", "4b", 0.5, 0.5, 0.5], ["O", "24e", 0.2558, 0, 0]], "relaxed_in": "r²SCAN", "starting_structure": "a calculated one from the Alexandria database"}, "ground_state": {"method": "r²SCAN", "program": "our DFT code", "energy_above_hull_meV_per_atom": 31, "magnetic_order": "none"}, "notes_on_the_results": {"notes": ["The remaining notes are on the crystal's structure and ground state.", "The ground state's bands, in r²SCAN, touch or overlap only slightly, and that functional can close a real gap.", "Spin–orbit coupling takes the ground state's density of states at the Fermi level from 0.19 to 0.02 per eV per atom."]}, "run_times": {"this_property": ["Our DFT code, r²SCAN single point with Bader charges (10 atoms, 9×9×9 k-mesh): 13 s on 4 vCPUs (AMD EPYC)."]}}